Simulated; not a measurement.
{"formula": "SrLaCuSe3", "space_group": "Pnma", "property": "effective masses", "method": {"name": "r²SCAN+rVV10 without spin–orbit coupling or phonons, as the bare bands' conductivity masses, averaged over each edge's carriers at 300 K", "program": "The DFT code and BoltzTraP2 26.3.1"}, "notes": ["A carrier's mass is the harmonic mean over directions.", "The distance to the next band is the least at one k-point, among the states within 0.1 eV of the edge.", "Coordinates of k are in the reciprocal axes of the conventional cell.", "The remaining notes are on the crystal's structure and ground state.", "r²SCAN+rVV10 puts Cu's and Ag's filled d levels too high, so such a compound's gap is typically 0.6 to 1.1 eV too narrow, and can close."], "caution": "Some of these results are doubtful; see the notes after them.", "values": {"electron_mass_mₑ": 0.56, "electron_masses_by_direction_mₑ": {"along b": 0.44, "along a": 0.55, "along c": 0.78}, "electron_density_of_states_mass_mₑ": 0.58, "effective_density_of_conduction_states_at_300_K_per_cm3": 1.1e+19, "conduction_bottom_at": "Γ", "distance_to_the_next_conduction_band_eV": 0.14, "hole_mass_mₑ": 1.1, "hole_masses_by_direction_mₑ": {"along a": 0.71, "along b": 1.5, "along c": 1.6}, "hole_density_of_states_mass_mₑ": 2.3, "effective_density_of_valence_states_at_300_K_per_cm3": 8.9e+19, "valence_top_at": "near k = (0.43, 0, 0)", "distance_to_the_next_valence_band_eV": 0.0}, "structure": {"cell": {"a": 8.546, "b": 4.159, "c": 16.811}, "sites": [["Sr", "4c", 0.2376, 0.25, 0.0341], ["La", "4c", 0.4106, 0.25, 0.787], ["Cu", "4c", 0.3758, 0.25, 0.3635], ["Se", "4c", 0.1136, 0.25, 0.4218], ["Se", "4c", 0.3166, 0.25, 0.2203], ["Se", "4c", 0.4892, 0.25, 0.607]], "relaxed_in": "r²SCAN+rVV10", "starting_structure": "a calculated one from the Materials Project"}, "ground_state": {"method": "r²SCAN+rVV10", "program": "dft", "energy_above_hull_meV_per_atom": 12, "magnetic_order": "none"}, "notes_on_the_results": {"notes": ["The gap of these bands, 0.58 eV, is well under HSE06's with spin–orbit coupling, 1.03, so their edges may be other states than the real ones, or have other shapes.", "The remaining notes are on the crystal's structure and ground state.", "The crystal lies 12 meV per atom above another structure of this formula, one built by analogy with a form of SrLaCuS₃, in space group Pnma too but with its atoms arranged differently."], "on_the_method": {"known_error": "These bands' gap is far from HSE06's, which our tests don't cover, and a light band's mass can then be off by a factor of two or more."}}, "run_times": {"this_property": ["r²SCAN+rVV10 single point with band energies, 7 runs (24 atoms, 36 k-points): from 11 s (bands at 1 k-point) to 2.4 min (bands at 320 k-points) on 16 vCPUs, summing to 7.7 min.", "BoltzTraP2, band interpolation and Boltzmann transport (24 atoms, 10 bands, 581 irreducible k-points): 9 s on 4 vCPUs (Intel Xeon).", "Together these used 2.0 vCPU-hours."]}}